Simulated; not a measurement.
{"formula": "C12H9ClN2O4", "space_group": "P-1", "property": "relaxed structure and formation energy", "method": {"name": "r²SCAN+rVV10", "program": "dft", "known_error": "On molecular and organic crystals with hydrogen in our tests, none with a Hubbard U, it put 14 formation energies 0.1 eV per atom below their measured enthalpies, and made volumes 5% too small, on average. Its competing phases and elements may have used any of our builds. Put on one zero, their energies agreed within 0.13 meV per atom in nine of ten, but about one magnetic run in fifty ended in another state."}, "notes": ["The hull is built from a list of measured and predicted phases of these elements, in the same method. Most of those were relaxed by a learned potential and then loosely by DFT, which in a few left the potential's cell as it was.", "The formation energy leaves out zero-point energy, which matters with so much hydrogen, and in our tests those of compounds rich in N–H bonds lay 0.06 to 0.19 eV per atom below their measured enthalpies.", "The cohesive energy is relative to free atoms, and not to free molecules.", "An organic compound can lie far above the hull and still keep, since its bonds change only over high barriers.", "The groups are judged by their atoms' distances, and leave out bonds to metals.", "A label such as C1 counts that element's sites, in the structure's order.", "The formation energy is relative to graphite, H₂ molecules, O₂ molecules, N₂ molecules and Cl₂ molecules.", "Our list of phases has no other structure of this formula, so none was compared.", "In a crystal of molecules, the gap in r²SCAN+rVV10 was typically 35 to 45% narrower than by G₀W₀ in our tests."], "structure": {"cell": {"a": 5.721, "b": 9.435, "c": 10.339, "alpha": 93.04, "beta": 101.41, "gamma": 97.31}, "sites": [["C", "2i", -0.0031, 0.155, 0.2242], ["C", "2i", 0.0062, 0.1658, 0.3623], ["C", "2i", 0.1888, 0.9078, 0.5933], ["C", "2i", 0.1923, 0.2312, 0.1777], ["C", "2i", 0.2071, 0.2477, 0.4504], ["C", "2i", 0.366, 0.9886, 0.8192], ["C", "2i", 0.375, 0.9853, 0.6842], ["C", "2i", 0.3662, 0.292, -0.0043], ["C", "2i", 0.3904, 0.3112, 0.2661], ["C", "2i", 0.3929, 0.3175, 0.4043], ["C", "2i", 0.42, 0.6209, 0.7865], ["C", "2i", 0.4303, 0.6329, 0.9211], ["H", "2i", 0.039, 0.1742, -0.0174], ["H", "2i", 0.1885, 0.9006, 0.4882], ["H", "2i", 0.2085, 0.2535, 0.5553], ["H", "2i", 0.2652, 0.5592, 0.7202], ["H", "2i", 0.2847, 0.584, 0.9636], ["H", "2i", 0.3419, 0.2829, 0.8891], ["H", "2i", 0.5147, 0.0482, 0.8918], ["H", "2i", 0.4524, 0.6227, 0.5284], ["H", "2i", 0.5297, 0.0434, 0.6554], ["O", "2i", 0.0742, 0.5634, 0.1346], ["O", "2i", 0.092, 0.6177, 0.3629], ["O", "2i", 0.1055, 0.8052, 0.2194], ["O", "2i", 0.4379, 0.6771, 0.2724], ["N", "2i", 0.1859, 0.9214, 0.8652], ["N", "2i", 0.1882, 0.2272, 0.0462], ["Cl", "2i", 0.1777, 0.6648, 0.2478]], "relaxed_in": "r²SCAN+rVV10", "before_relaxation": {"source": "a measured one from the Crystallography Open Database", "space_group": "P-1", "cell": {"a": 5.805, "b": 9.778, "c": 10.628, "alpha": 93.16, "beta": 101.41, "gamma": 98.08}, "sites": [["C", "2i", 0.0063, 0.16, 0.2278], ["C", "2i", 0.0126, 0.1701, 0.3611], ["C", "2i", 0.1808, 0.903, 0.5973], ["C", "2i", 0.2008, 0.2347, 0.1832], ["C", "2i", 0.2121, 0.2518, 0.4474], ["C", "2i", 0.3511, 0.9824, 0.8166], ["C", "2i", 0.3626, 0.9795, 0.6863], ["C", "2i", 0.3734, 0.2941, 0.0064], ["C", "2i", 0.3953, 0.3134, 0.2692], ["C", "2i", 0.395, 0.3194, 0.4042], ["C", "2i", 0.4178, 0.6192, 0.7824], ["C", "2i", 0.4273, 0.6307, 0.9123], ["H", "2i", 0.074, 0.184, 0.0099], ["H", "2i", 0.1852, 0.8996, 0.5102], ["H", "2i", 0.2149, 0.258, 0.5354], ["H", "2i", 0.2867, 0.5665, 0.7276], ["H", "2i", 0.3014, 0.5884, 0.9457], ["H", "2i", 0.3628, 0.2881, 0.9177], ["H", "2i", 0.4766, 0.0346, 0.8757], ["H", "2i", 0.4773, 0.6293, 0.5375], ["H", "2i", 0.4919, 0.0287, 0.6605], ["O", "2i", 0.0802, 0.5702, 0.1344], ["O", "2i", 0.0934, 0.6355, 0.3488], ["O", "2i", 0.1177, 0.804, 0.2017], ["O", "2i", 0.4333, 0.6836, 0.2663], ["N", "2i", 0.1732, 0.9158, 0.8612], ["N", "2i", 0.198, 0.2306, 0.0551], ["Cl", "2i", 0.1809, 0.6737, 0.2375]]}}, "values": {"formation_energy_eV_per_atom": -0.06, "energy_above_hull_meV_per_atom": 510, "cohesive_energy_eV_per_atom": 4.91, "band_gap_eV": 2.78, "gap_is_direct": false, "least_direct_gap_eV": 2.85, "density_g_per_cm3": 1.72, "volume_Å3_per_atom": 9.66, "magnetic_order": "none", "covalent_groups_of_non_metals_per_formula_unit": {"C12H9N2": 1, "ClO4": 1}, "dimensions_of_bonding": 0, "is_polar": false, "nearest_neighbours_Å": {"H–N": 1.02, "C–H": 1.08, "C–N": 1.32, "C–C": 1.36, "O–Cl": 1.44}, "neighbours": {"C1 and C4": "1 N at 1.35 Å and 2 C at 1.41 to 1.43 Å", "C2 and C9": "3 C at 1.41 to 1.43 Å", "C3, C5, C7, C10, C11 and C12": "1 H at 1.08 to 1.09 Å and 2 C at 1.36 to 1.43 Å (C–C–C 119 to 121°)", "C6 and C8": "1 H at 1.08 to 1.09 Å, 1 N at 1.32 to 1.33 Å and 1 C at 1.39 to 1.41 Å (N–C–C 120 to 124°)", "H1": "1 N at 1.02 Å, facing 1 O at 2.12 Å (N–H···O 132°)", "H2, H3, H4, H5, H6, H7, H8 and H9": "1 C at 1.08 to 1.09 Å", "O1, O2, O3 and O4": "1 Cl at 1.44 to 1.46 Å", "N1": "2 C at 1.32 and 1.35 Å (117° apart)", "N2": "1 H at 1.02 Å and 2 C at 1.33 and 1.35 Å (C–N–C 123°)", "Cl": "4 O (1 at 1.44, 2 at 1.45 and 1 at 1.46 Å)"}, "lowest_mixture_of_other_formulas": [{"formula": "C", "share_of_atoms": 0.375}, {"formula": "NH4HCO3", "space_group": "Pccn", "share_of_atoms": 0.357, "formation_energy_eV_per_atom": -0.965, "structure_is_from": "the Materials Project"}, {"formula": "NH4Cl", "space_group": "P-43m", "share_of_atoms": 0.214, "formation_energy_eV_per_atom": -0.706, "structure_is_from": "the Materials Project"}, {"formula": "CO2", "space_group": "Pa-3", "share_of_atoms": 0.054, "formation_energy_eV_per_atom": -1.384, "structure_is_from": "the Materials Project"}], "energy_above_that_mixture_meV_per_atom": 510}, "measured": ["Measured at 288 K: a = 5.805 Å, b = 9.778 Å, c = 10.628 Å, α = 93.16°, β = 101.41° and γ = 98.08° (Shang et al., Acta Crystallographica E, 2006; COD 2209701). The relaxed volume is 7.3% smaller. In the measured cell, the relaxed fractional coordinates put every atom but H within 0.24 Å of its measured place, and every H within 0.33 Å. A measured place of H is often rough, above all where it was found with X-rays, which hardly see H and put it too near the atom that it is bonded to."], "notes_on_the_results": {"notes": ["DFT reaches this structure both by itself and after a learned potential has taken the relaxation's first steps. No distortion of lower symmetry was looked for, except any that an order of spins or orbitals brings, so the crystal may be unstable against one.", "Its volume ends 7% smaller than in the measured structure from which it began. The calculation leaves out thermal and zero-point expansion.", "The strongest bonds, judged by their lengths, form separate C₁₂H₉N₂ and ClO₄ groups, and the shortest contact between those is H–O at 2.12 Å. Between atoms other than H it is O–O at 2.89 Å.", "No moments survive from a start with parallel spins.", "The band gap is indirect, from the zone-boundary point k = (0.5, 0, −0.5) to Γ. The least direct gap lies at the zone-boundary point k = (0.5, −0.5, 0). Here k is in the reciprocal axes of the conventional cell."]}, "run_times": {"relaxation_and_ground_state": ["The learned potential PET-MAD, first guess at the structure, which DFT may not use (56 atoms): 48 s on 4 vCPUs (AMD EPYC).", "r²SCAN+rVV10 single point, 2 runs (56 atoms, spin-polarised): 12 s (20 k-points) and 26 s (16 k-points) on 16 vCPUs.", "r²SCAN+rVV10 relaxation, 5 runs (56 atoms): from 9 s (20 k-points, 2 steps) to 67 s (20 k-points, 14 steps) on 16 vCPUs (Intel Xeon), summing to 2.7 min.", "r²SCAN+rVV10 single point with band energies, 2 runs (56 atoms, 20 k-points): 32 s (bands at 66 k-points) and 34 s (bands at 104 k-points) on 16 vCPUs (Intel Xeon).", "Together these used 74 vCPU-minutes."]}}